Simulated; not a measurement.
{"formula": "K2NaCrO4", "space_group": "I-4", "property": "effective masses", "method": {"name": "r²SCAN+U without spin–orbit coupling or phonons, as the bare bands' conductivity masses, averaged over each edge's carriers at 300 K", "program": "The DFT code and BoltzTraP2 26.3.1"}, "notes": ["A carrier's mass is the harmonic mean over directions.", "The distance to the next band is the least at one k-point, among the states within 0.1 eV of the edge.", "The masses are averaged over magnetic domains.", "The moments are held in their order, which a real crystal may have lost at 300 K. Another order, even of nearly the same energy, can halve or double a heavy mass.", "These masses can depend strongly on the U, and with the same U two codes differed by a quarter in one of our tests. Real carriers in such a crystal may hop as small polarons, which are left out.", "The remaining notes are on the crystal's structure and ground state.", "r²SCAN+U can choose the wrong magnetic order, or give one to a crystal that really has none."], "caution": "Some of these results are doubtful; see the notes after them.", "values": {"electron_mass_mₑ": 11, "electron_masses_by_direction_mₑ": {"in the ab plane": 12, "along c": 9.4}, "electron_density_of_states_mass_mₑ": 7.1, "effective_density_of_conduction_states_at_300_K_per_cm3": 4.7e+20, "distance_to_the_next_conduction_band_of_its_spin_eV": 0.87, "hole_mass_mₑ": 16, "hole_masses_by_direction_mₑ": {"in the ab plane": 16, "along c": 15}, "hole_density_of_states_mass_mₑ": 12, "effective_density_of_valence_states_at_300_K_per_cm3": 1e+21, "distance_to_the_next_valence_band_of_its_spin_eV": 2.32}, "structure": {"cell": {"a": 6.045, "c": 7.152}, "sites": [["K", "2a", 0, 0, 0], ["K", "2c", 0, 0.5, 0.25], ["Na", "2b", 0, 0, 0.5], ["Cr", "2d", 0, 0.5, 0.75], ["O", "8g", 0.1431, 0.3097, 0.6222]], "relaxed_in": "r²SCAN+U (U = 1 eV on Cr)", "starting_structure": "a calculated one from the Alexandria database"}, "ground_state": {"method": "r²SCAN+U", "program": "dft", "energy_above_hull_meV_per_atom": 25, "magnetic_order": "antiferromagnetic", "kind_of_order_is_decided_in_this_method": false}, "notes_on_the_results": {"notes": ["The gap of these bands, 0.69 eV, is well under HSE06's, 2.49, but HSE06 can overstate the gaps of such compounds, so either may be the nearer.", "The magnetic cell is twice as large as the crystal's primitive cell. That folds the bands, so the next band can be the same one, brought from another wavevector.", "The remaining notes are on the crystal's structure and ground state.", "The magnetic order is undecided, since the lowest states are too close to rank with confidence.", "The gap depends on the order: in r²SCAN+U and on the same k-points, another state, with a net moment of 1.0 μB per formula unit, has a gap that is 0.16 eV narrower.", "In our tests on oxides of tetravalent or pentavalent Cr, so narrow a gap in r²SCAN with a U was typically a quarter of HSE06's. So it may be several times too narrow, though the only one that we could set against measurement was too wide."], "on_the_method": {"known_error": "We have no test on magnets or on bands as narrow as its electrons' and holes', whose masses depend strongly on the functional and the U, and whose real carriers often hop as small polarons."}}, "run_times": {"this_property": ["r²SCAN+U single point with band energies, 4 runs (16 atoms, 144 k-points, spin-polarised): from 28 s (bands at 60 k-points) to 2.2 min (bands at 320 k-points) on 16 vCPUs, summing to 4.7 min.", "BoltzTraP2, band interpolation and Boltzmann transport (16 atoms, 4 bands, 181 irreducible k-points): 3 s on 4 vCPUs (Intel Xeon).", "Together these used 76 vCPU-minutes."]}}